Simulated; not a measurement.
{"formula": "Zn4Ga9Al11", "space_group": "Cmmm", "property": "orbital make-up of the electronic states", "method": {"name": "r²SCAN, with Löwdin's projections of the states", "program": "our DFT code", "known_error": "In our tests on 61 crystals, our DFT code and VASP agreed within 0.05 eV on a centre and 1 point on a share nine times in ten, but another choice of orbitals often changes a share by 10 to 60% of itself, and typically moves a centre by 0.1 eV, or by 0.3 for an early metal's d and 0.7 for a metal's p."}, "notes": ["Our DFT code projects the states on free atoms' orbitals, made orthogonal by Löwdin's method, and our own script averages over energy, so counts and shares are approximate.", "A shell's centre is the mean energy of the middle 80% of its filled states, over all its element's atoms, and its marks are the means around their 10% and 90% points. Its count includes its share of the bonds, so a formally empty shell has one too.", "In our tests against measurement (in arXiv:1505.05245 and arXiv:2007.11150), r²SCAN put the d states of Zn and Cd 1.6 to 3.2 eV too high.", "Energies are from the Fermi level, and states are counted down to −17 eV. A shell may have gaps between its marks, so its centre is a mean and needn't be a level. Weight in a distant band can pull a mark far out, and the centre too.", "Densities of states are of both spins, and are converged to about 5%, except beside narrow peaks and in dips. Those at the Fermi level are averaged over about 0.1 eV, so beside a steep edge they take in its tail.", "The rest of the states lies in shells that aren't named, such as most elements' outer s, or in no orbital, as between the atoms. Most metals' empty p shells aren't projected on, so their neighbours' counts and shares take in part of that weight."], "values": {"filled_shells": {"Zn 3d": {"electrons_per_atom": 9.9, "centre_eV": -8.05, "lower_mark_eV": -8.4, "upper_mark_eV": -7.6}, "Ga 4s": {"electrons_per_atom": 1.2, "centre_eV": -5.95, "lower_mark_eV": -10.4, "upper_mark_eV": -1.2}, "Ga 4p": {"electrons_per_atom": 2.2, "centre_eV": -4.28, "lower_mark_eV": -9.0, "upper_mark_eV": -0.8}, "Al 3p": {"electrons_per_atom": 2.0, "centre_eV": -4.62, "lower_mark_eV": -9.5, "upper_mark_eV": -0.9}}, "states_at_the_fermi_level_per_eV_per_atom": 0.33, "mean_states_per_eV_per_atom_in_ranges_from_the_fermi_level": {"−1.5 to 0 eV": 0.33, "−0.3 to 0 eV": 0.33, "0 to 0.3 eV": 0.36, "0 to 1.5 eV": 0.37}, "shares_at_the_fermi_level_percent": {"Al 3p": 31, "Ga 4p": 30, "Ga 4s": 11, "Zn 3d": 1, "the rest": 27}, "states_at_the_fermi_level_per_eV_per_atom_of_its_element": {"Zn 3d": 0.015, "Ga 4s": 0.099, "Ga 4p": 0.26, "Al 3p": 0.22}}, "structure": {"cell": {"a": 12.621, "b": 16.572, "c": 3.825}, "sites": [["Zn", "8p", 0.1731, 0.0786, 0], ["Ga", "2a", 0, 0, 0], ["Ga", "8p", 0.1071, 0.4028, 0], ["Ga", "8p", 0.1184, 0.2277, 0], ["Al", "2c", 0.5, 0, 0.5], ["Al", "4h", 0.2857, 0, 0.5], ["Al", "4j", 0, 0.1277, 0.5], ["Al", "4j", 0, 0.3062, 0.5], ["Al", "8q", 0.2328, 0.3291, 0.5]], "relaxed_in": "r²SCAN", "starting_structure": "a calculated one from the Alexandria database"}, "ground_state": {"method": "r²SCAN", "program": "our DFT code", "energy_above_hull_meV_per_atom": 112, "magnetic_order": "none"}, "notes_on_the_results": {"notes": ["Within 1.5 eV of the Fermi level the density of states, per eV and atom and averaged over about 0.1 eV, is highest (0.41) at +1.15 eV. Within 1.5 eV of the Fermi level it is lowest (0.32) at −1.40 eV."]}, "run_times": {"this_property": ["Our DFT code, r²SCAN single point with density of states (24 atoms, 144 k-points, 833-point k-mesh for the density of states): 1.7 min on 16 vCPUs (Intel Xeon)."]}}